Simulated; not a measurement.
{"formula": "LiRh2Zn3", "space_group": "Cmmm", "property": "plasma frequency and Fermi velocity", "method": {"name": "r²SCAN", "program": "The DFT code and BoltzTraP2 26.3.1", "known_error": "In our tests on 28 metals, its plasma frequencies missed the measured ones by 13% in the median and were mostly too high, most of all in the magnets Fe and FeSn, at 1.7 and 2.6 times the measured."}, "notes": ["BoltzTraP2 interpolated the bands from 432 irreducible k-points. The sums over the Fermi surface are at 300 K, without spin–orbit coupling. The plasma frequency is Drude's, unscreened. All electrons are taken to have one mean free path λ, which isn't calculated. Correlations that make electrons heavier are left out."], "values": {"plasma_frequency_eV": 4.78, "rms_fermi_velocity_1e5_m_per_s": 6.85, "resistivity_times_mean_free_path_1e-16_ohm_m2": 15.6, "lowest_plasma_frequency_eV": 4.38, "highest_plasma_frequency_eV": 5.43, "resistivity_times_mean_free_path_along_best_axis_1e-16_ohm_m2": 13.2, "resistivity_times_mean_free_path_along_worst_axis_1e-16_ohm_m2": 17.2}, "structure": {"cell": {"a": 4.172, "b": 12.722, "c": 3.027}, "sites": [["Li", "2a", 0, 0, 0], ["Rh", "4i", 0, 0.3425, 0], ["Zn", "2c", 0.5, 0, 0.5], ["Zn", "4j", 0, 0.1751, 0.5]], "relaxed_in": "r²SCAN", "starting_structure": "a calculated one from the Alexandria database"}, "ground_state": {"method": "r²SCAN", "program": "dft", "energy_above_hull_meV_per_atom": 13, "magnetic_order": "none"}, "notes_on_the_results": {"notes": ["The plasma frequency is 5.43 eV along a, 4.46 along c and 4.38 along b, with a root mean square of 4.78. On their own k-mesh, these sums have 0.25 states per eV and atom at the Fermi level.", "The resistivity times λ is 13.2 × 10⁻¹⁶ Ω m² along a, 17.1 along c and 17.2 along b, with a harmonic mean of 15.6."]}, "run_times": {"this_property": ["r²SCAN single point with band energies, 2 runs (6 atoms, 560 k-points): 19 s (bands at 161 k-points) and 25 s (bands at 320 k-points) on 4 vCPUs (Intel Xeon).", "r²SCAN single point with band energies (6 atoms, 560 k-points, bands at 432 k-points): 11 s on 16 vCPUs (Intel Xeon).", "BoltzTraP2, band interpolation and Boltzmann transport, 2 runs (6 atoms, 4 bands): 10 s (161 irreducible k-points) and 13 s (432 irreducible k-points) on 4 vCPUs (Intel Xeon).", "Together these used 7.4 vCPU-minutes."]}}